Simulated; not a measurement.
{"step": "the N vacancy + H₂ → 2 H on its cations, in a cell of charge +1", "site": "a vacancy of N", "place": "1.5 Å into the Al₀.₂₅Ga₀.₇₅N from interface 1, the Ga face, (0001), of Al₀.₂₅Ga₀.₇₅N under Al₂O₃", "stack": "Al₂O₃ on Al₀.₂₅Ga₀.₇₅N(0001)", "series": ["the reactions of one N vacancy (at N122, a vacancy of N) in a stack of Al₂O₃ on Al₀.₂₅Ga₀.₇₅N(0001), by the reagent", "the step the N vacancy + H₂ → 2 H on its cations, in a cell of charge +1, at the N vacancy of Al₀.₂₅Ga₀.₇₅N in a stack of Al₂O₃ on Al₀.₂₅Ga₀.₇₅N(0001), by its depth at interface 1, the Ga face, (0001), of Al₀.₂₅Ga₀.₇₅N under Al₂O₃"], "model": "The clean cell has 285 atoms and is 11.5 × 11.5 Å in the plane. It repeats 13 Å of Al₀.₂₅Ga₀.₇₅N and 11 Å of amorphous Al₂O₃, with no vacuum. The cell is a periodic stack of 13 Å of Al₀.₂₅Ga₀.₇₅N(0001), at GaN's r²SCAN lattice in the plane, and 11 Å of amorphous Al₂O₃, of about 3.2 g/cm³. The alloy's Al atoms lie at random, while its band edges are those of an ordered crystal. The channel's two faces have 12 N–Al, 10 Ga–O, 4 Al–O, 3 N–H and 1 Ga–H bonds. The film has just enough oxygen to close every shell. The learned potentials NEP89 and PET-MAD melted the film and cooled it over about 110 ps, with restraints that kept the faces' chosen bonds, the layers and a small dipole, and hindered its crystallising. It was chosen from several such quenches for a clean gap and a weak field in the channel, in r²SCAN, as Al₂O₃ on GaN(0001), whose elements were then changed. r²SCAN made and undid 24 defects in it, to let it settle, and relaxed its atoms and its period. A real interface has many local structures, and this is only one model. The disorder of so small a cell leaves a built-in field of about 0.6 V/nm in the film, in HSE06, which shifts its levels with depth. The Al₂O₃ has partly ordered, following the crystal, with its O in five planes, so it is no true glass, though its band edges are taken as the glass's.", "method": "Plane-wave PAW DFT in our DFT code, with waves that fade out about a cutoff of 510 eV and end at 561, the one k-point (¼, ¼, ¼) and 0.01 eV of Gaussian smearing. A model of springs sketched routes for this step, with its possible partners and the sides from which they meet. A learned potential followed those, and proposed 4 routes. The meta-GGA r²SCAN took a single point at each one's top, and relaxed the ends of the lowest 3, with all atoms free in a fixed lattice. It ran a climbing-image nudged elastic band of five inner images on 2 of them, and the one with about the lowest top is given, with a preference for the named bonds and for low ends. The screened hybrid HSE06 then relaxed that route's ends and band again. The values in the double range-separated hybrid HISS are single points on HSE06's structures. A charge's periodic images are removed by this study's own solution of Komsa and Pasquarello's model for layered dielectrics. A band edge is the bulk's in the same functional, lined up by the potential in its layer. Every functional's start, top and end were solved with a search for lower electronic states. This is one step at one site of one model, and another mechanism can be lower. The energies have no vibrations, tunnelling or temperature.", "known_errors": "Against 10 measured activation energies of H₂'s reaction with dangling bonds and of the H's loss, with zero-point terms, HSE06 was 0.35 eV off on average (16% of their size). That missed our marks, but beat predicting no change between like cases. The others' mean misses were: HISS 0.36 eV (17%), r²SCAN 0.39 eV (18%). At the Si and Ge of a channel, its barriers counted from H₂ in the gas were on average 0.33 eV too low (21%), and its energies to free an H atom 0.48 eV too high (18%). Some of the measured barriers count from H₂ dissolved in the oxide, which could move that first error by 0.1 eV (6%) either way. Those are all in Si, SiGe, SiC or SiO₂, and no other material's, passivant's or step's energy was checked. In 162 cases drawn at random, a wider search from another seed found a top over 0.1 eV lower in r²SCAN for 11, by up to 1.05 eV (65% of its barrier). In 124 cases, VASP's r²SCAN barrier on the same structures differed by 0.01 eV on average (0.9%).", "notes": ["In HSE06 and r²SCAN the start's H₂ is stretched, so it is bound to the site and not free.", "In HSE06 and r²SCAN the start lies under 0.03 eV below the top, and so is hardly a minimum.", "The two paths differ in whether Ga137–H287 and Ga137–H286 change, so some of the functionals' spread may come from that."], "conventions": "The reaction energy is the end's less the start's. Each is this route's own local minimum, with the reactants or the products side by side, and their lowest form can lie well under it. Atoms keep their numbers in the clean stack, but for added ones and the site's own H, which follow those, and z runs across the layers. Each near atom is given in one periodic image, so a bond may cross the cell's edge. An IAO charge is an atom's charge in our DFT code's intrinsic atomic orbitals. This thin cell's gap is wider than the bulk's, so it can hold a carrier on atoms that it would leave in a thick layer.", "bonds_in_HSE06": {"broken": ["Ga107–Ga140", "Ga137–H287", "H286–H287"], "formed": ["Ga107–H287", "Ga137–H286", "Ga140–H287", "Al143–H286"]}, "barrier_eV": {"HSE06": 0.03, "HISS": 0.04, "r²SCAN": 0.0}, "reverse_barrier_eV": {"HSE06": 1.76, "HISS": 1.95, "r²SCAN": 1.77}, "reaction_energy_eV": {"HSE06": -1.74, "HISS": -1.91, "r²SCAN": -1.77}, "agreement_of_the_functionals": {"spread_of_the_barrier": "0.04 eV, where HSE06's barrier is 0.03 eV", "all_give_the_reaction_energy_one_sign": true}, "paths": {"HSE06": {"distance_along_it_angstrom": [0.0, 0.53, 0.9, 1.26, 1.54, 1.95, 2.3], "uncorrected_energy_eV": [0.0, 0.03, -0.18, -0.87, -1.33, -1.67, -1.73], "lengths_angstrom": {"Ga107–Ga140": [2.77, 2.83, 2.96, 3.07, 3.14, 3.24, 3.28], "Ga107–H287": [2.71, 2.43, 2.22, 2.03, 1.89, 1.76, 1.73], "Ga137–H286": [1.95, 1.76, 1.64, 1.58, 1.59, 1.63, 1.65], "Ga137–H287": [1.93, 2.0, 2.15, 2.35, 2.52, 2.7, 2.73], "Ga140–H286": [3.02, 2.83, 2.81, 2.86, 2.89, 2.86, 2.79], "Ga140–H287": [2.39, 2.16, 1.96, 1.83, 1.78, 1.75, 1.73], "Al143–H286": [2.19, 2.23, 2.22, 2.19, 2.1, 1.93, 1.87], "H286–H287": [0.79, 0.87, 1.15, 1.51, 1.74, 1.93, 1.91]}}, "r²SCAN": {"distance_along_it_angstrom": [0.0, 0.25, 0.66, 1.02, 1.4, 1.82, 2.18], "uncorrected_energy_eV": [0.0, 0.0, -0.1, -0.66, -1.34, -1.69, -1.77], "lengths_angstrom": {"Ga107–Ga140": [2.76, 2.79, 2.9, 3.02, 3.14, 3.23, 3.27], "Ga107–H287": [2.64, 2.51, 2.29, 2.09, 1.89, 1.76, 1.72], "Ga137–H286": [1.92, 1.82, 1.67, 1.59, 1.58, 1.62, 1.64], "Ga140–H286": [2.98, 2.88, 2.8, 2.84, 2.89, 2.86, 2.79], "Ga140–H287": [2.32, 2.21, 2.01, 1.86, 1.78, 1.75, 1.72], "Al143–H286": [2.18, 2.21, 2.22, 2.19, 2.09, 1.93, 1.86], "H286–H287": [0.8, 0.84, 1.04, 1.39, 1.74, 1.93, 1.91]}}}, "hydrogen's_vibrations_in_r²SCAN": {"moving_atoms_with_all_others_held": ["H286", "H287"], "harmonic_modes_per_cm": {"start": [406, 485, 768, 933, 1308, 3272], "top": [264, 505, 899, 1006, 1329, 2830], "end": [633, 755, 793, 1240, 1510, 1675]}, "note": "The top's unstable mode needs atoms that are held here, so it isn't among these, and the top's zero-point term keeps a mode too many.", "zero_point_energy_to_add_eV": {"barrier": {"H": -0.021, "D": -0.015}, "reverse_barrier": {"H": 0.014, "D": 0.01}, "reaction_energy": {"H": -0.035, "D": -0.025}}}, "rates": {"about": "Estimates as (kT/h) exp(−barrier/kT), with any zero-point term above, and with no entropy or tunnelling. They are for atoms that already lie as at that end, so the supply of a reactant isn't in them. A barrier under 0.15 eV has none, nor has a path with no top between its ends, or an end that is held or that lies over a dip. The isotope ratio is from the harmonic partition functions of the modes above. An error of 0.1 eV is a factor of 18 at 125 °C, and of 6 at 400 °C.", "reverse at 125 °C": {"log10_per_second": {"HSE06": -9.5, "HISS": -11.9, "r²SCAN": -9.7}, "spread_in_decades": 2.4, "rate_over_that_with_D_for_every_moving_H": 0.7}, "reverse at 400 °C": {"log10_per_second": {"HSE06": -0.1, "HISS": -1.6, "r²SCAN": -0.2}, "spread_in_decades": 1.5, "rate_over_that_with_D_for_every_moving_H": 0.8}}, "electrons_in_HSE06": {"gap of Al₀.₂₅Ga₀.₇₅N, eV": 3.71, "start": {"iao_charges": {"H286": 0.04, "H287": 0.04, "Al143": 1.17, "Ga140": 0.62, "Ga137": 0.94, "Ga107": 0.55}, "localised orbitals over the valence edge of Al₀.₂₅Ga₀.₇₅N": [{"eV": 0.35, "spin": "both", "filling": 1.0, "largest_shares": {"Ga140": 0.17, "Ga107": 0.16, "H287": 0.11, "N95": 0.07}}, {"eV": 3.83, "spin": "both", "filling": 0.0, "largest_shares": {"H287": 0.14, "Ga137": 0.12, "Al143": 0.1, "N123": 0.06}}]}, "top": {"iao_charges": {"H286": -0.05, "H287": 0.07, "Al143": 1.17, "Ga140": 0.65, "Ga137": 0.91, "Ga107": 0.57}, "localised orbitals over the valence edge of Al₀.₂₅Ga₀.₇₅N": [{"eV": 0.46, "spin": "both", "filling": 1.0, "largest_shares": {"H287": 0.14, "Ga140": 0.14, "Ga107": 0.13, "H286": 0.11}}, {"eV": 3.86, "spin": "both", "filling": 0.0, "largest_shares": {"H287": 0.13, "Al143": 0.1, "Ga137": 0.07, "N123": 0.04}}]}, "end": {"iao_charges": {"H286": -0.21, "H287": -0.18, "Al143": 1.16, "Ga140": 0.9, "Ga137": 0.84, "Ga107": 0.79}, "localised orbitals over the valence edge of Al₀.₂₅Ga₀.₇₅N": [{"eV": 3.96, "spin": "both", "filling": 0.0, "largest_shares": {"Ga140": 0.13, "H287": 0.12, "Ga107": 0.09, "O155": 0.05}}]}}, "ends_in_HSE06": {"start": [{"atom": "H286", "bonds_angstrom": {"H287": 0.792}}, {"atom": "H287", "bonds_angstrom": {"H286": 0.792, "Ga137": 1.93}, "bond_angles_degrees": [79.9]}, {"atom": "Al143", "bonds_angstrom": {"O158": 1.748, "N129": 1.834, "N125": 1.837}, "bond_angles_degrees": [116.3, 117.3, 121.9]}, {"atom": "Ga140", "bonds_angstrom": {"N127": 1.938, "N126": 1.972, "O155": 2.02, "Ga107": 2.772}, "bond_angles_degrees": [93.6, 96.5, 97.4, 109.9, 121.5, 133.8]}, {"atom": "Ga137", "bonds_angstrom": {"O152": 1.863, "N123": 1.876, "N121": 1.888, "H287": 1.93}, "bond_angles_degrees": [90.7, 90.7, 111.0, 116.1, 117.1, 123.6]}, {"atom": "Ga107", "bonds_angstrom": {"N95": 1.953, "N98": 1.977, "N92": 1.991, "Ga140": 2.772}, "bond_angles_degrees": [77.7, 107.1, 107.2, 109.2, 121.3, 126.9]}], "end": [{"atom": "H286", "bonds_angstrom": {"Ga137": 1.645, "Al143": 1.867}, "bond_angles_degrees": [163.0]}, {"atom": "H287", "bonds_angstrom": {"Ga107": 1.73, "Ga140": 1.731}, "bond_angles_degrees": [142.5]}, {"atom": "Al143", "bonds_angstrom": {"O158": 1.752, "N125": 1.841, "H286": 1.867, "N129": 1.89}, "bond_angles_degrees": [83.1, 94.6, 110.5, 117.4, 121.3, 126.6]}, {"atom": "Ga140", "bonds_angstrom": {"H287": 1.731, "N127": 1.889, "N126": 1.91, "O155": 1.916}, "bond_angles_degrees": [94.4, 99.6, 102.9, 112.1, 116.6, 129.0]}, {"atom": "Ga137", "bonds_angstrom": {"H286": 1.645, "O152": 1.889, "N121": 1.92, "N123": 1.96}, "bond_angles_degrees": [96.1, 96.6, 108.9, 110.5, 115.4, 127.4]}, {"atom": "Ga107", "bonds_angstrom": {"H287": 1.73, "N95": 1.907, "N98": 1.92, "N92": 1.927}, "bond_angles_degrees": [90.0, 110.2, 111.4, 112.3, 114.5, 116.3]}]}, "near_atoms_in_HSE06_angstrom": {"start": {"H287": [-0.24, -0.09, 0.27], "H286": [-0.73, -0.21, 0.88], "Ga137": [-1.2, 1.59, 0.29], "Ga140": [2.04, 0.51, -0.09], "Al143": [-0.02, -2.21, 0.31], "Ga107": [0.51, -0.03, -2.33], "O158": [0.08, -1.79, 2.0], "O155": [1.6, 1.04, 1.81], "N121": [-2.74, 0.74, -0.42], "N125": [-1.7, -2.4, -0.41], "O152": [-1.23, 1.58, 2.15], "N123": [-0.36, 3.06, -0.52], "Ga136": [-3.06, -1.15, 0.29], "Al213": [0.27, 1.21, 3.06], "N92": [-0.9, 1.24, -2.95], "N129": [1.34, -3.08, -0.56], "N127": [2.6, 2.3, -0.59], "N98": [0.05, -1.8, -3.06], "N126": [3.48, -0.78, -0.49], "Al230": [-1.45, -1.3, 3.35], "O151": [-2.76, -1.7, 2.08], "N95": [2.22, 0.49, -3.11], "Ga112": [2.65, 2.28, -2.53], "Ga111": [3.54, -0.78, -2.45], "Al148": [-4.09, 1.99, 0.12], "Ga138": [-1.81, 4.32, -0.05], "Ga139": [-2.25, -4.2, 0.22], "O153": [-1.89, 4.07, 1.77], "Ga142": [0.98, -4.92, 0.03], "Ga145": [4.38, 2.73, -0.03], "Ga77": [-0.88, 1.22, -4.96], "Al83": [0.01, -1.79, -4.98], "Ga80": [2.2, 0.46, -5.05], "N62": [0.42, -0.07, -5.67]}, "top, those over 0.1 Å from the start": {"H287": [0.0, 0.0, 0.0], "H286": [-0.58, -0.06, 0.65]}, "end, those over 0.1 Å from the start": {"H287": [1.0, 0.06, -0.96], "H286": [-0.39, -0.19, 0.33], "Ga137": [-1.08, 1.3, 0.29], "Ga140": [2.28, 0.61, 0.07], "Al143": [-0.12, -2.03, 0.34], "Ga107": [0.5, -0.01, -2.62], "N123": [-0.36, 2.94, -0.5], "N129": [1.26, -2.98, -0.53]}}, "other_routes_in_r²SCAN": ["Its top lies 0.09 eV over the given one's."], "run_times": ["r²SCAN relaxation in our DFT code (285 atoms): 55 s on 16 vCPUs (AMD EPYC).", "r²SCAN single point with a search for lower states in our DFT code, 4 runs (285 to 286 atoms): 111 to 493 s each on 16 vCPUs (AMD EPYC, Intel Xeon).", "sketches of the reaction's routes from a model of springs: 3 s on 2 vCPUs (AMD EPYC).", "searches for saddles and their ends with a learned potential, and not DFT (286 atoms): 33 s on one shared H100.", "r²SCAN single point in our DFT code, 4 runs (286 atoms): 39 to 83 s each on 16 vCPUs (AMD EPYC, Intel Xeon).", "r²SCAN relaxation of a reaction's end in our DFT code, 7 runs (286 atoms): 67 to 182 s each on 16 vCPUs (AMD EPYC, Intel Xeon).", "r²SCAN elastic band in our DFT code, 2 runs (286 atoms): 1,042 to 1,113 s each on 16 vCPUs (Intel Xeon).", "HSE06 relaxation in our DFT code (285 atoms): 322 s on 16 vCPUs (AMD EPYC).", "HSE06 single point with a search for lower states in our DFT code (285 atoms): 36 s on one H200.", "HSE06 relaxation of a reaction's end in our DFT code (286 atoms): 14 s on one H200.", "HSE06 relaxation of a reaction's end in our DFT code (286 atoms): 238 s on 16 vCPUs (AMD EPYC).", "HSE06 elastic band in our DFT code (286 atoms): 2,031 s on 32 vCPUs (AMD EPYC).", "HSE06 single point with a search for lower states in our DFT code, 3 runs (286 atoms): 955 to 1,879 s each on 32 vCPUs (AMD EPYC, Intel Xeon).", "HISS single point with a search for lower states in our DFT code, 3 runs (286 atoms): 589 to 861 s each on 32 vCPUs (AMD EPYC, Intel Xeon).", "HISS single point with a search for lower states in our DFT code (285 atoms): 59 s on one H200.", "r²SCAN displacements of hydrogen in our DFT code, 3 runs (286 atoms): 421 to 463 s each on 16 vCPUs (AMD EPYC, Intel Xeon)."]}